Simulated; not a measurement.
{"formula": "K2Cd2SnTe4", "space_group": "C2/m", "property": "effective masses", "method": {"name": "r²SCAN+rVV10 without spin–orbit coupling or phonons, as the bare bands' conductivity masses, averaged over each edge's carriers at 300 K", "program": "The DFT code and BoltzTraP2 26.3.1", "known_error": "In our tests against HSE06 with spin–orbit coupling, r²SCAN's mean masses were 8% off for the electrons of 12 semiconductors and 13% off for the holes of nine, which were mostly too light."}, "notes": ["A carrier's mass is the harmonic mean over directions.", "The distance to the next band is the least at one k-point, among the states within 0.1 eV of the edge.", "Values are capped at 50 mₑ. A heavier mass is only rough, and the interpolation's noise can make it far too light.", "Coordinates of k are in the reciprocal axes of the conventional cell.", "The remaining notes are on the crystal's structure and ground state.", "Without spin–orbit coupling, a narrow gap in r²SCAN+rVV10 of a compound of Sb, Te, Hg or Tl can be too wide as well as too narrow."], "values": {"electron_mass_mₑ": 0.34, "electron_masses_by_direction_mₑ": {"at 3° from the normal to the ab plane": 1.2, "across that direction": 0.25}, "electron_density_of_states_mass_mₑ": 0.64, "effective_density_of_conduction_states_at_300_K_per_cm3": 1.3e+19, "conduction_bottom_at": "near k = (0.19, 0, −0.03)", "distance_to_the_next_conduction_band_eV": 0.02, "hole_mass_mₑ": 0.59, "hole_masses_by_direction_mₑ": {"along b": 0.31, "along c": 0.56, "normal to the bc plane": "over 50"}, "hole_density_of_states_mass_mₑ": 2.5, "effective_density_of_valence_states_at_300_K_per_cm3": 1e+20, "valence_top_at": "near k = (0.46, 0.18, −0.5)", "distance_to_the_next_valence_band_eV": 0.92}, "structure": {"cell": {"a": 16.891, "b": 4.573, "c": 8.484, "beta": 110}, "sites": [["K", "4i", 0.1246, 0, 0.5552], ["Cd", "4i", 0.3291, 0, 0.0188], ["Sn", "2a", 0, 0, 0], ["Te", "4i", 0.2062, 0, 0.1999], ["Te", "4i", 0.4885, 0, 0.2558]], "relaxed_in": "r²SCAN+rVV10", "starting_structure": "a calculated one from the Alexandria database"}, "ground_state": {"method": "r²SCAN+rVV10", "program": "dft", "energy_above_hull_meV_per_atom": 18, "magnetic_order": "none"}, "notes_on_the_results": {"notes": ["Holes, whose edge lies at a point near k = (0.46, 0.18, −0.5): 0.31 mₑ along b, 0.56 along c and 87 normal to the bc plane, with a harmonic mean of 0.59. Their density-of-states mass, with all bands and valleys, is 2.53 mₑ. At the edge's own wavevector, the next band lies 1.24 eV lower. Among the states within 0.1 eV of the edge, that vertical distance falls to about 0.92 eV."]}, "run_times": {"this_property": ["r²SCAN+rVV10 single point with band energies, 5 runs (9 atoms, 36 k-points): from 9 s (bands at 58 k-points) to 32 s (bands at 285 k-points) on 16 vCPUs (Intel Xeon), summing to 1.9 min.", "r²SCAN+rVV10 single point with band energies, 2 runs (9 atoms, 36 k-points): 9 s (bands at 2 k-points) and 12 s (bands at 23 k-points) on 4 vCPUs (Intel Xeon).", "BoltzTraP2, band interpolation and Boltzmann transport (9 atoms, 3 bands, 562 irreducible k-points): 24 s on 4 vCPUs (Intel Xeon).", "Together these used 33 vCPU-minutes."]}}